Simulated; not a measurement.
{"formula": "ScAs3S6", "space_group": "P2_1/m", "property": "large polarons", "method": {"name": "r²SCAN+rVV10, by Fröhlich's model and Feynman's solution of it, from the band masses, the Born charges and the vibrations at Γ, with the response to a field in r²SCAN", "program": "dft", "known_error": "In our tests on six simple semiconductors and halides, the electrons' coupling lay within 20% of the value that follows from measurements in five (listed by Devreese, arXiv:cond-mat/0004497) and was half of it in CuCl (whose measured phonon we took from memory), and holes, edges of d or f bands and compounds of Pb, Bi or Po weren't tested."}, "caution": "Some of these results are doubtful; see the notes after them.", "values": {"electron_frohlich_coupling": null, "electron_polaron_binding_meV": null, "electron_polaron_mass_m_e": null, "hole_frohlich_coupling": null, "hole_polaron_binding_meV": null, "hole_polaron_mass_m_e": null, "mean_longitudinal_polar_phonon_meV": null}, "structure": {"cell": {"a": 10.921, "b": 3.531, "c": 11.407, "beta": 101.94}, "sites": [["Sc", "2e", 0.1827, 0.25, 0.0266], ["As", "2e", 0.3308, 0.25, 0.426], ["As", "2e", 0.6021, 0.25, 0.1546], ["As", "2e", 0.9607, 0.25, 0.72], ["S", "2e", 0.1191, 0.25, 0.4318], ["S", "2e", 0.2558, 0.25, 0.7905], ["S", "2e", 0.6226, 0.25, 0.4379], ["S", "2e", 0.6296, 0.25, 0.9642], ["S", "2e", 0.7835, 0.25, 0.7922], ["S", "2e", 0.9636, 0.25, 0.1042]], "relaxed_in": "r²SCAN+rVV10", "starting_structure": "a guess, made by putting other elements into a known structure and scaling its cell"}, "ground_state": {"method": "r²SCAN+rVV10", "program": "dft", "energy_above_hull_meV_per_atom": 63, "magnetic_order": "none"}, "notes_on_the_results": {"notes": ["A vibration at Γ is too near zero to tell whether the crystal would distort. It lies at 16i cm⁻¹, and its kinetic energy is 89% As and 10% S. The model can't be solved with that vibration. ε∞, which doesn't depend on the vibrations, is 9.68.", "The remaining notes are on the crystal's structure and ground state.", "At its size, the gap in r²SCAN+rVV10 is typically 20 to 40% too narrow, by our tests, and can be under half the real one."]}, "run_times": {"this_property": ["r²SCAN+rVV10 finite-difference Γ-point phonons with their ground state, 2 runs (20 atoms): 6.3 min (96 k-points) and 23 min (378 k-points) on 16 vCPUs (AMD EPYC).", "r²SCAN DFPT permittivity and Born charges with their ground state (20 atoms, 96 k-points, further k-points of its own for the field's response): 2.8 min on 16 vCPUs (AMD EPYC).", "r²SCAN+rVV10 single point with band energies, 4 runs (20 atoms, 56 k-points): from 7 s (bands at 1 k-point) to 24 s (bands at 197 k-points) on 16 vCPUs (AMD EPYC), summing to 52 s.", "Together these used 8.7 vCPU-hours."]}}